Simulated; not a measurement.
{"formula": "Ca2Pt3O8", "space_group": "R-3m", "property": "point defect", "of": {"defect": "O vacancy", "site": ["O", "6c", 0, 0, 0.1045]}, "method": {"name": "HSE06 supercell at one k-point, with the atoms held where r²SCAN left them after a search in PBEsol, and corrected for its size", "program": "VASP 6.6.1, with our DFT code for the band gap and the permittivities, and pydefect 0.10.1 for the correction", "known_error": "Seven anion vacancies' levels were 0.5 eV from measured ones on average."}, "notes": ["Each charge's spin was chosen at a k-point that splits degenerate levels, and in PBEsol unless another came close there, so a higher one may be the true one.", "In such a compound of Pt, HSE06's gap may be too wide as well as too narrow, and the levels' depths err with it.", "The remaining notes are on the crystal's structure and ground state.", "In our tests on compounds of Rh, Ir, Pd, Pt or Au with oxygen or a halogen, the gap in r²SCAN was typically 30 to 50% narrower than HSE06's, which may itself be too wide."], "caution": "Some of these results are doubtful; see the notes after them.", "values": {"host_band_gap_eV": 2.91, "stable_charges": [0, -1, -2], "further_charges_may_be_stable": true, "transition_levels": [{"charges": "0/-1", "above_valence_band_eV": 1.57, "below_conduction_band_eV": 1.34}, {"charges": "-1/-2", "above_valence_band_eV": 1.91, "below_conduction_band_eV": 1.0}]}, "structure": {"cell": {"a": 6.223, "c": 15.366}, "sites": [["Ca", "6c", 0, 0, 0.3548], ["Pt", "9d", 0.5, 0, 0.5], ["O", "6c", 0, 0, 0.1045], ["O", "18h", 0.149, 0.851, 0.2377]], "relaxed_in": "r²SCAN", "starting_structure": "a measured one from the Crystallography Open Database"}, "ground_state": {"method": "r²SCAN", "program": "our DFT code", "energy_above_hull_meV_per_atom": 0, "magnetic_order": "none"}, "notes_on_the_results": {"notes": ["Charges from +2 to −4 were calculated, in a supercell of 78 atoms whose images lie 10.8 Å apart. There, at one mean-value k-point, away from Γ, VASP relaxed 19 defect structures with PBEsol, and then, with r²SCAN, the best at each charge that the defect held. A relaxation stops, often at its first step in the second functional, once it is predicted to gain under 4 meV more in the first or 8 meV in the second, and that gain is counted. One that runs out of steps may have up to 50 meV left. The size correction (after Kumagai and Oba) uses a static permittivity of 7.4 to 9.5 by axis. Of two sites it is on the one that is lowest at a charge of +2, by 0.60 eV in PBEsol. Its other charges were started only there, and on another site its levels may differ.", "VASP then ran HSE06 on five of the defect's structures and on the perfect cell, with the atoms held. Those are the states that were stable in r²SCAN or might become so, and the hybrid hasn't tested any other charge. The valence-band top is the perfect cell's highest level, moved by r²SCAN's step from its k-point to the true top, and the gap of 2.9 eV is HSE06's by our DFT code. These values leave out spin–orbit coupling, which widens the ground state's gap by 0.06 eV.", "The study in r²SCAN has these doubts. A charge more negative than −2 would be unusual for this defect, and isn't counted. Whether a charge more negative than −2 is stable isn't known, since that turns on an energy that this method can't give. The hybrid ran only on its structures, so a level beside a charge of −3 isn't settled here either.", "As the Fermi level rises through the gap, the defect's charge seems to go from 0 to −1, then −2, then −3. (0/−1) lies 1.57 eV above the valence-band top and 1.34 eV below the conduction-band bottom. (−1/−2) lies 1.91 eV above the valence-band top and 1.00 eV below the conduction-band bottom. (−2/−3) isn't settled, and came out 2.89 eV above the valence-band top and 0.02 eV below the conduction-band bottom. No positive state was found to be stable in the gap.", "Counting from the valence-band top, the study from r²SCAN's energies, in the same gap, has (0/−1) at 1.63 eV; (−1/−2) at 2.05 eV; (−2/−3) at 2.80 eV. Not all of that study's levels are settled.", "At a charge of 0, its 3 nearest Pt (at first 2.03 Å away) move about 0.1 Å inwards. At a charge of −1, with one unpaired electron and 57% of the atoms' spin on two Pt, its 3 nearest Pt (at first 2.03 Å away) move about 0.1 Å inwards. At a charge of −2, with two unpaired electrons and 71% of the atoms' spin on three Pt, its 3 nearest Pt (at first 2.03 Å away) move about 0.1 Å inwards. At a charge of −3, with one unpaired electron and 73% of the atoms' spin on two Pt, its 3 nearest Pt (at first 2.03 Å away) move about 0.1 Å inwards.", "That near the conduction-band bottom, and at so high a charge, (−2/−3) may not lie in the gap at all, given the error of the correction for the cell's size. At a charge of −3 the defect has more electrons than its kind usually holds. The extra electrons may be trapped on the host's atoms beside it, and no run shows whether they would be lower if trapped far away.", "In r²SCAN another spin lay about as low at a charge of −1. The hybrid wasn't run with that spin, so such a charge may be more stable than it seems here.", "The remaining notes are on the crystal's structure and ground state.", "Learned potentials relaxed some other structures of this formula and put them higher, and DFT didn't calculate them, so one may still be lower."]}, "run_times": {"this_property": ["Our DFT code, r²SCAN single point (13 atoms, 4×4×4 k-mesh): 6 s on 4 vCPUs (AMD EPYC).", "Our DFT code, HSE06 single point with band energies (13 atoms, 108 k-points, bands at 2 k-points): 61 s on 16 vCPUs (AMD EPYC).", "Our DFT code, r²SCAN single point with band energies (13 atoms, 5×5×5 k-mesh, bands at 4 k-points): 7 s on 4 vCPUs (AMD EPYC).", "Our DFT code, r²SCAN DFPT Γ-point phonons, permittivity and Born charges with their ground state (13 atoms, 108 k-points, further k-points of its own for the field's response): 32 s on 16 vCPUs (AMD EPYC).", "pydefect, finite-size charge corrections, 25 runs: 2 to 4 s each on 4 vCPUs (AMD EPYC), summing to 56 s.", "Its runs, timed or not, include those on the perfect crystal, and the semilocal search for the defect's structures."]}}